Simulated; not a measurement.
{"formula": "Sc2CoNiGa", "space_group": "Imm2", "property": "electric field gradients and quadrupole couplings", "method": {"name": "r²SCAN", "program": "our DFT code", "known_error": "In our tests on 74 crystals, none a known magnet or with a U, 83 quadrupole couplings lay typically 10% from the measured ones, but small ones can be far off, and in four salts with nearly degenerate d orbitals Fe's Mössbauer splittings were mostly 1.6 to 3 times too large."}, "notes": ["The gradients are for atoms at rest. Vzz is the tensor's principal value of largest size. A coupling is the size of eQVzz/h, for the isotope's tabulated quadrupole moment Q (Stone, IAEA, INDC(NDS)-0833, 2021).", "The gradient at Ni is less sure than the known error says. In our repeats of gradients over 0.3 × 10²¹ V/m² that passed our other checks, our DFT code's and VASP's sizes differed by over a quarter at 17 of 48 sites of Ni and 12 of 44 of Ir, against 4% of all others.", "The gradients are those of the magnetic state, whose order, uneven filling of the orbitals or slight distortion can give a site a gradient or an asymmetry that the structure's symmetry forbids. Where it makes a site's atoms differ, the largest is given. An NQR line leaves out the hyperfine field of that order, which would split it.", "The remaining notes are on the crystal's structure and ground state.", "r²SCAN puts the magnetic metals Cr, Fe and Co too low in energy beside many of their compounds, so one that has been made can seem unstable, most of all where that element is among its competing phases."], "caution": "Some of these results are doubtful; see the notes after them.", "values": {"sites": {"Sc": {"Vzz_1e21_V_per_m2": -2.13, "asymmetry": 0.87, "isotope": "45Sc", "quadrupole_coupling_size_MHz": 11.3, "highest_NQR_line_MHz": 2.22}, "Co": {"Vzz_1e21_V_per_m2": 3.91, "asymmetry": 0.63, "isotope": "59Co", "quadrupole_coupling_size_MHz": 39.7, "highest_NQR_line_MHz": 8.16}, "Ni": {"Vzz_1e21_V_per_m2": 5.96, "asymmetry": 0.42, "isotope": "61Ni", "quadrupole_coupling_size_MHz": 23.4, "highest_NQR_line_MHz": 12.0}, "Ga": {"Vzz_1e21_V_per_m2": 10.7, "asymmetry": 0.62, "Vzz_axis": "along b", "isotope": "69Ga", "quadrupole_coupling_size_MHz": 44.1, "highest_NQR_line_MHz": 23.4}}}, "structure": {"cell": {"a": 4, "b": 7.554, "c": 5.172}, "sites": [["Sc", "4d", 0, 0.2964, 0], ["Co", "2a", 0, 0, 0.2778], ["Ni", "2a", 0, 0, 0.7329], ["Ga", "2b", 0, 0.5, 0.5078]], "relaxed_in": "r²SCAN", "starting_structure": "a calculated one from the Open Quantum Materials Database"}, "ground_state": {"method": "r²SCAN", "program": "our DFT code", "energy_above_hull_meV_per_atom": 44, "magnetic_order": "antiferromagnetic", "kind_of_order_is_decided_in_this_method": false}, "notes_on_the_results": {"notes": ["By Löwdin's projections, Ga's p orbital along the axis of Vzz holds 0.91 electrons, and the two across it 0.99 each on average. These counts move charge from anions to cations, so they compare only between sites with like neighbours, and to about 0.03 electron. In our tests an imbalance of under 0.2 electron followed the gradient poorly.", "At Sc, Co and Ni, a coarser mesh of k-points may change the gradient by up to a quarter, or by 0.04 × 10²¹ V/m² where it is small.", "Where the asymmetry is near 1, Vzz's sign and axis say little.", "The remaining notes are on the crystal's structure and ground state.", "The magnetic order is undecided, since the lowest states are too close to rank with confidence. Only some starts reach its moments, and DFT often gives such a metal moments that the real one lacks, so this one's may not be real."]}, "run_times": {"this_property": ["Our DFT code, r²SCAN single point with electric field gradients, 2 runs (10 atoms, spin-polarised): 2.0 min (1,352 k-points) and 4.0 min (2,890 k-points) on 16 vCPUs (AMD EPYC).", "Our DFT code, r²SCAN single point (10 atoms, 576 k-points, spin-polarised): 69 s on 16 vCPUs (AMD EPYC).", "Together these used 1.9 vCPU-hours."]}}